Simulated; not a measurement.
{"property": "migration barrier of a dopant or an impurity", "host": "NiSi2", "host_structure": "fluorite-type", "guest": "In", "defect": "In on a site of Ni, paired with a vacancy of Ni", "definition": "The highest point of the lowest path that was found on which the guest can travel without end in at least one direction, counted from the defect's lowest form (a form is a relaxed local minimum). As for diffusion in equilibrium, the path needn't pass through that form, though a guest that starts there has to get out of it first. In r²SCAN that form isn't the plain pair here, but the same atoms rearranged: In 0.4 Å from a site of Si, with a site of Ni empty 2.3 Å from its own, and a host atom on another element's site. Only paths on which the vacancy stays within 5.3 Å of the guest's site count, so the path has any way that the vacancy needs round the guest as well as their exchange. At most one host atom may be on a site of another element, and it has to stay near the guest. It leaves out the energy to form the vacancy.", "method": "Plane-wave PAW DFT in our DFT code, on the host's r²SCAN lattice, with the supercell fixed and all atoms free. Forms were relaxed from many starts and joined by climbing-image elastic bands, in r²SCAN at 420 eV, in 96 sites with 2×2×2 k-points. In all it took 56 relaxations and 60 bands in r²SCAN. r²SCAN's barrier is from single points on the deciding structures, at 520 eV with 4×4×4 k-points. It has no spin polarisation. There is no zero-point, thermal, spin–orbit or added dispersion term.", "known_errors": "r²SCAN missed 10 measured activation energies of solutes in Cu and Al by 0.23 eV on average (at worst 0.56 too low). No other host was checked. The search can miss a lower form or path. A second one, with other random starts and twice the effort, moved 3 of 97 barriers by over 0.1 eV. VASP, on the same structures, came within 0.02 eV of 18 r²SCAN barriers of closed-shell defects in hosts with a gap, on average, and 0.11 at worst.", "doubts": ["Some of these results are doubtful; see the notes after them."], "migration_barrier_eV": {"r2SCAN": 3.83}, "r2SCAN_barrier_is_for_travel": "in all three dimensions", "directions": {"about": "These are r²SCAN's as relaxed, and those by extent count from form A. Directions and planes are in the conventional cell, and stand for their equivalents, which together may span more dimensions than one path does. All but the lowest had a lighter search, and so are upper bounds.", "r2SCAN_barriers_by_extent_of_travel_eV": {"in all three dimensions": 3.84}, "r2SCAN_top_of_the_lowest_path_over_the_lowest_pair_with_no_antisite_eV": 2.07}, "path": {"about": "Structures and energies here are r²SCAN's as relaxed, before the final single points, and energies count from form A. A letter stands for all of a form's copies by symmetry, and a hop may be taken either way. Up to five of the lowest forms are listed, with those on the path. Other atoms than those named may lie well off their sites.", "forms": {"A": {"r2SCAN_energy_eV": 0.0, "is": "In 0.4 Å from a site of Si, with a site of Ni empty 2.3 Å from its own, and a host atom on another element's site. Nearest to the guest are 2 Ni at 2.56 Å, 4 Si at 2.60 to 2.67 Å and 3 Si at 2.89 to 2.96 Å."}, "B": {"r2SCAN_energy_eV": 1.77, "is": "In on a site of Ni, with a site of Ni empty 3.8 Å from its own. Nearest to the guest are 8 Si at 2.58 to 2.65 Å."}, "C": {"r2SCAN_energy_eV": 2.34, "is": "In on a site of Ni, with a site of Si empty 4.5 Å from its own, and a host atom on another element's site. Nearest to the guest are 8 Si at 2.58 to 2.65 Å."}, "D": {"r2SCAN_energy_eV": 2.77, "is": "In 0.3 Å from a site of Si, with a site of Ni empty 2.3 Å from its own, and a host atom on another element's site. Nearest to the guest are 7 Si at 2.52 to 3.01 Å and 2 Ni at 2.60 to 2.74 Å."}, "E": {"r2SCAN_energy_eV": 2.83, "is": "In 0.4 Å from a site of Si, with a site of Ni empty 2.3 Å from its own, and a host atom on another element's site. Nearest to the guest are 6 Si at 2.49 to 2.97 Å and 2 Ni at 2.55 to 2.63 Å."}}, "hops": [{"hop": 1, "between": ["B", "A"], "largest_moves": "Si by 2.1 Å and In by 1.9 Å", "r2SCAN_energies_along_it_eV": [1.77, 1.89, 2.04, 1.77, 1.11, 0.78, 0.25, 0.0]}, {"hop": 2, "between": ["A", "E"], "largest_moves": "Si by 2.2 Å, Si by 2.1 Å, Ni by 1.9 Å and In by 0.6 Å", "r2SCAN_energies_along_it_eV": [0.0, 0.38, 1.58, 2.92, 3.68, 3.84, 3.62, 3.09, 2.83], "is_the_highest": true}, {"hop": 3, "between": ["E", "D"], "largest_moves": "Ni by 1.2 Å", "r2SCAN_energies_along_it_eV": [2.83, 2.94, 3.09, 2.89, 2.77]}, {"hop": 4, "between": ["D", "A"], "largest_moves": "Ni by 2.7 Å", "r2SCAN_energies_along_it_eV": [2.77, 2.83, 3.07, 3.4, 2.92, 1.38, 0.24, 0.0]}], "a_sequence_of_hops_that_repeats": [1, 1, 2, 3, 4], "at_the_highest_saddle": "Nearest to the guest are 1 Si at 2.53 Å, 2 Ni at 2.54 to 2.59 Å and 6 Si at 2.73 to 3.03 Å."}, "r2SCAN_as_relaxed_by_sites_in_the_supercell_eV": {"96": 3.84}, "structures": {"about": "The cells are the host's r²SCAN ones. The atoms are those within 4.5 Å of the guest, in Å from it, as r²SCAN relaxed them. The saddle needn't lie beside the lowest form.", "space_group": "Fm-3m (225)", "conventional_cell_ang": [[5.386, 0.0, 0.0], [0.0, 5.386, 0.0], [0.0, 0.0, 5.386]], "supercell_ang": [[0.0, 0.0, 10.772], [10.772, 0.0, 0.0], [0.0, 10.772, 0.0]], "lowest_form": ["In 0.00 0.00 0.00", "Ni 1.61 -1.21 1.58", "Ni -1.21 1.61 1.58", "Si -2.59 0.22 0.18", "Si 0.22 -2.59 0.18", "Si 0.14 0.14 -2.63", "Si 1.67 1.67 -1.26", "Si 0.21 0.21 2.87", "Si 0.16 2.95 0.23", "Si 2.95 0.16 0.23", "Si -2.39 -2.39 0.12", "Si -2.44 0.16 -2.49", "Si 0.16 -2.44 -2.49", "Si 0.21 -2.50 2.88", "Si -2.50 0.21 2.88", "Si 2.94 -2.49 0.17", "Si -2.49 2.94 0.17", "Si 2.98 0.16 -2.62", "Si 0.16 2.98 -2.62", "Si 0.21 2.91 2.87", "Si 2.91 0.21 2.87", "Si -2.38 -2.38 -2.45", "Si 3.02 3.02 0.22", "Ni -1.15 -3.85 1.53", "Ni -3.85 -1.15 1.53", "Ni -3.82 1.57 -1.20", "Ni 1.57 -3.82 -1.20", "Ni 1.56 -1.15 -3.92", "Ni -1.15 1.56 -3.92"], "highest_saddle": ["In 0.00 0.00 0.00", "Si 0.06 0.01 -2.53", "Ni -1.85 0.54 1.65", "Ni 1.43 -1.39 1.66", "Si 0.02 -2.72 0.25", "Si 2.73 0.07 0.26", "Si -0.82 2.32 1.28", "Si -2.83 -0.24 -0.12", "Si -0.04 -0.06 2.99", "Si 0.61 2.96 -0.29", "Si -0.06 -2.57 -2.40", "Si 2.63 0.16 -2.35", "Si -2.68 0.00 -2.45", "Si -2.62 -2.67 0.20", "Si 0.02 2.77 -2.54", "Si 2.74 -2.66 0.25", "Si 2.84 2.76 0.26", "Si -2.79 2.83 0.17", "Si 0.02 -2.66 2.99", "Si 2.71 0.02 2.96", "Ni -1.31 1.35 -3.78", "Ni 1.42 -1.31 -3.80", "Si 0.26 2.99 3.12", "Ni 1.38 -3.97 -1.14", "Ni 4.05 -1.29 -1.09", "Si -2.59 -2.64 -2.39", "Si -2.91 -0.15 3.32", "Ni -4.10 1.43 -1.15", "Ni -3.98 -1.29 1.64"]}, "notes_on_the_results": {"doubts": ["In r²SCAN the search met a form with two or more host atoms on other elements' sites, 3.3 eV under the path's top. It doesn't follow such forms, and a path through them could be lower."]}, "warnings_in_any_run_including_those_set_aside": {"cutoff_below_recommended": "The cutoff of 420 eV is below the recommended 500 eV.", "neb_end_point": "The last end point is at least 2.870 eV higher than another geometry on the same side of the energy maximum, so the barrier from this end point is underestimated.", "barrier_in_doubt": "The path is highest at an end point, so it has no barrier, to the accuracy of force_tolerance."}, "run_times": ["a stretch of the search, which is many r²SCAN relaxations and elastic bands, in our DFT code, 6 runs (95 atoms): 692 to 7,002 s each on 16 vCPUs (AMD EPYC).", "r²SCAN single point, at the higher cutoff and on the finer mesh, in our DFT code, 3 runs (95 atoms): 192 to 218 s each on 16 vCPUs (AMD EPYC)."]}